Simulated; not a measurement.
{"formula": "BaYPt2", "space_group": "P4/mmm", "property": "electric field gradients and quadrupole couplings", "method": {"name": "r²SCAN", "program": "dft", "known_error": "These runs use's own PAW data, which differ from the ground state's."}, "notes": ["The gradients are for atoms at rest. Vzz is the tensor's principal value of largest size. A coupling is the size of eQVzz/h, for the isotope's tabulated quadrupole moment Q (Stone, IAEA, INDC(NDS)-0833, 2021).", "Spin–orbit coupling is left out, which can move the gradients at and beside Pt. In our tests it moved some heavy elements' by next to nothing, and Bi's in Bi₂Se₃ by over half.", "We haven't compared a gradient at Pt with measurement, so the known error doesn't cover it."], "caution": "Some of these results are doubtful; see the notes after them.", "values": {"sites": {"Ba": {"Vzz_1e21_V_per_m2": -11.5, "asymmetry": 0.0, "isotope": "137Ba", "quadrupole_coupling_size_MHz": 65.3, "highest_NQR_line_MHz": 32.7}, "Y": {"Vzz_1e21_V_per_m2": 5.92, "asymmetry": 0.0}, "Pt": {"Vzz_1e21_V_per_m2": -3.81, "asymmetry": 0.0, "Vzz_axis": "along c (towards a neighbouring Pt)"}}}, "structure": {"cell": {"a": 3.605, "c": 7.506}, "sites": [["Ba", "1a", 0, 0, 0], ["Y", "1b", 0, 0, 0.5], ["Pt", "2h", 0.5, 0.5, 0.2996]], "relaxed_in": "r²SCAN", "starting_structure": "a calculated one from the Alexandria database"}, "ground_state": {"method": "r²SCAN", "program": "dft", "energy_above_hull_meV_per_atom": 74, "magnetic_order": "none"}, "notes_on_the_results": {"notes": ["By Löwdin's projections in the DFT code, Pt's d orbitals hold 9.14 electrons, and dxy + dx²−y² − (dxz + dyz)/2 − dz² is 0.00, with z along the axis of Vzz. These counts move charge from anions to cations, so they compare only between sites with like neighbours, and to about 0.03 electron. A positive imbalance makes Vzz more positive, but uneven p orbitals, which aren't counted, often outweigh it.", "The gradient at Pt is what is left of large parts that cancel.", "At Ba and Y, a coarser mesh of k-points may change the gradient by up to a quarter, or by 0.04 × 10²¹ V/m² where it is small."]}, "run_times": {"this_property": ["r²SCAN single point with electric field gradients (4 atoms, 10,240 k-points): 1.9 min on 4 vCPUs (Intel Xeon).", "r²SCAN single point with electric field gradients on a coarser k-mesh as a check (4 atoms, 4,046 k-points): 76 s on 4 vCPUs (Intel Xeon).", "r²SCAN single point (4 atoms, 2,028 k-points): 25 s on 4 vCPUs (AMD EPYC).", "Together these used 14 vCPU-minutes."]}}